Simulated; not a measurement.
{"formula": "NaTlSe", "space_group": "Pnma", "property": "Bader charges", "method": {"name": "r²SCAN+rVV10, with Bader's analysis of the density", "program": "our DFT code", "known_error": "In our tests on over 100 crystals, our DFT code's and VASP's mean charges of an element differed by 0.01 e in the median, and by about 0.3 e at most, in perchlorates, where our DFT code's match a calculation with all the electrons."}, "notes": ["A Bader charge is not an oxidation state: in a salt it's usually smaller, and in an alloy it also counts how the atoms share the space.", "Our own script averages the atoms' charges, and gives any maximum of the density on a bond between two like atoms of a non-metal or metalloid to those atoms.", "The values leave out spin–orbit coupling.", "The remaining notes are on the crystal's structure and ground state.", "The gap in r²SCAN+rVV10 is typically 20 to 30% too narrow, by our tests.", "With spin–orbit coupling a gap in r²SCAN+rVV10 is usually too narrow, so it needn't be nearer the real one than the gap without."], "values": {"mean_charges_e": {"Na": 0.84, "Tl": 0.37, "Se": -1.21}, "mean_basin_volumes_Å3": {"Na": 9.8, "Tl": 33.4, "Se": 40.3}}, "structure": {"cell": {"a": 9.653, "b": 4.617, "c": 7.495}, "sites": [["Na", "4c", 0.1205, 0.25, 0.1004], ["Tl", "4c", 0.0786, 0.25, 0.6359], ["Se", "4c", 0.3176, 0.25, 0.3805]], "relaxed_in": "r²SCAN+rVV10", "starting_structure": "a calculated one from the Alexandria database"}, "ground_state": {"method": "r²SCAN+rVV10", "program": "our DFT code", "energy_above_hull_meV_per_atom": 8, "magnetic_order": "none"}, "run_times": {"this_property": ["Our DFT code, r²SCAN+rVV10 single point with Bader charges (12 atoms, 120 k-points): 48 s on 4 vCPUs (Intel Xeon)."]}}